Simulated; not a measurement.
{"formula": "K3Mg2NiF9", "space_group": "P-3m1", "property": "orbital make-up of the electronic states", "method": {"name": "r²SCAN+U (U = 2.4 eV on Ni), with Löwdin's projections of the states", "program": "our DFT code", "known_error": "In our tests on eleven compounds of Cr to Ni, VASP's U, which acts on other orbitals than our DFT code's, gave the d states 1 to 9 points more of the valence edge, in one made the lowest empty state another band's, and moved the d states' centre up by up to 0.4 eV and the anion's p down by up to 0.6 in the five where those were compared, while another choice of orbitals often changes a share by 10 to 60% of itself."}, "notes": ["Our DFT code projects the states on free atoms' orbitals, made orthogonal by Löwdin's method, and our own script averages over energy, so counts and shares are approximate.", "A shell's centre is the mean energy of the middle 80% of its filled states, over all its element's atoms, and its marks are the means around their 10% and 90% points. Its count includes its share of the bonds, so a formally empty shell has one too.", "What a shell has below the lowest energy that is counted, as in the 2s bands of N, O and F, is left out, so its count can be short.", "Energies are from the valence-band top, and states are counted down to −12 eV, or −17 for K 3p. A shell may have gaps between its marks, so its centre is a mean and needn't be a level. Weight in a distant band can pull a mark far out, and the centre too.", "The U lowers the filled states of the shell that it acts on and raises the empty ones, so these figures depend on its size.", "The shares of the highest filled and the lowest empty state are means over any states that are degenerate with them. Those within 0.3 eV can differ, since a flatter band nearby can outweigh that state.", "The rest of the states lies in shells that aren't named, such as most elements' outer s, or in no orbital, as between the atoms. Most metals' empty p shells aren't projected on, so their neighbours' counts and shares take in part of that weight.", "The remaining notes are on the crystal's structure and ground state.", "In our tests on five chlorides and bromides, the gap in r²SCAN with a U was up to 1.5 eV too narrow. We have tested no fluoride, whose gap may be several eV too narrow.", "r²SCAN+U can choose the wrong magnetic order, or give one to a crystal that really has none."], "caution": "The crystal's structure or ground state is in some doubt; see the notes after the results.", "values": {"filled_shells": {"K 3p": {"electrons_per_atom": 6.0, "centre_eV": -10.33, "lower_mark_eV": -10.4, "upper_mark_eV": -10.2}, "Ni 3d": {"electrons_per_atom": 8.1, "centre_eV": -1.38, "lower_mark_eV": -4.2, "upper_mark_eV": 0.0}, "F 2p": {"electrons_per_atom": 5.8, "centre_eV": -2.36, "lower_mark_eV": -3.9, "upper_mark_eV": -1.2}}, "shares_within_0.3_eV_of_the_valence_band_top_percent": {"Ni 3d": 74, "F 2p": 26, "the rest": 1}, "shares_within_0.3_eV_of_the_conduction_band_bottom_percent": {"Ni 3d": 89, "F 2p": 8, "the rest": 2}, "shares_of_the_highest_filled_state_percent": {"Ni 3d": 74, "F 2p": 25}, "shares_of_the_lowest_empty_state_percent": {"Ni 3d": 90, "F 2p": 7, "the rest": 3}}, "structure": {"cell": {"a": 5.643, "c": 6.913}, "sites": [["K", "1a", 0, 0, 0], ["K", "2d", "1/3", "2/3", 0.3365], ["Mg", "2d", "1/3", "2/3", 0.8361], ["Ni", "1b", 0, 0, 0.5], ["F", "3e", 0.5, 0, 0], ["F", "6i", 0.1679, 0.8321, 0.6685]], "relaxed_in": "r²SCAN+U (U = 2.4 eV on Ni)", "starting_structure": "a calculated one from the Alexandria database"}, "ground_state": {"method": "r²SCAN+U", "program": "our DFT code", "energy_above_hull_meV_per_atom": 2, "magnetic_order": "antiferromagnetic", "kind_of_order_is_decided_in_this_method": false}, "notes_on_the_results": {"notes": ["The highest energy at which K 3p holds most of the states is −10.17 eV, and the next band begins 5.00 eV above that.", "The remaining notes are on the crystal's structure and ground state.", "The magnetic order is undecided, since the lowest states are too close to rank with confidence.", "The gap depends on the order: in r²SCAN+U and on the same k-points, another state, with a net moment of 2.0 μB per formula unit, has a gap that is 0.06 eV narrower."]}, "run_times": {"this_property": ["Our DFT code, r²SCAN+U single point with density of states (30 atoms, 5×5×5 k-mesh, 12×12×12 k-mesh for the density of states, spin-polarised): 5.8 min on 16 vCPUs (Intel Xeon)."]}}